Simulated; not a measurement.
{"formula": "PrCu2Ge2", "space_group": "I4/mmm", "property": "plasma frequency and Fermi velocity", "method": {"name": "r²SCAN", "program": "Our DFT code and BoltzTraP2 26.3.1", "known_error": "In our tests on 28 metals, its plasma frequencies missed the measured ones by 13% in the median and were mostly too high, most of all in the magnets Fe and FeSn, at 1.7 and 2.6 times the measured."}, "notes": ["BoltzTraP2 interpolated the bands from 210 irreducible k-points. The sums over the Fermi surface are at 300 K, without spin–orbit coupling. The plasma frequency is Drude's, unscreened. All electrons are taken to have one mean free path λ, which isn't calculated. Correlations that make electrons heavier are left out.", "The remaining notes are on the crystal's structure and ground state.", "Pr is calculated as trivalent, with its 4f electrons held in the core, so their moment and levels are left out. Its PAW file is pslibrary's, regenerated with an added f projector that was set by agreement with VASP."], "caution": "The crystal's structure or ground state is in some doubt; see the notes after the results.", "values": {"plasma_frequency_eV": 5.2, "rms_fermi_velocity_1e5_m_per_s": 8.66, "resistivity_times_mean_free_path_1e-16_ohm_m2": 16.2, "lowest_plasma_frequency_eV": 5.17, "highest_plasma_frequency_eV": 5.25, "resistivity_times_mean_free_path_along_best_axis_1e-16_ohm_m2": 14.8, "resistivity_times_mean_free_path_along_worst_axis_1e-16_ohm_m2": 17.0}, "structure": {"cell": {"a": 4.166, "c": 10.171}, "sites": [["Pr", "2a", 0, 0, 0], ["Cu", "4d", 0, 0.5, 0.25], ["Ge", "4e", 0, 0, 0.3757]], "relaxed_in": "r²SCAN", "starting_structure": "a calculated one from the Materials Project"}, "ground_state": {"method": "r²SCAN", "program": "our DFT code", "energy_above_hull_meV_per_atom": 0, "magnetic_order_without_4f_moments": "none"}, "notes_on_the_results": {"notes": ["The plasma frequency is 5.17 eV in the ab plane and 5.25 along c, with a root mean square of 5.20. On their own k-mesh, these sums have 0.24 states per eV and atom at the Fermi level.", "The resistivity times λ is 17.0 × 10⁻¹⁶ Ω m² in the ab plane and 14.8 along c, with a harmonic mean of 16.2.", "The remaining notes are on the crystal's structure and ground state.", "Learned potentials relaxed some other structures of this formula and put them higher, and DFT didn't calculate them, so one may still be lower."]}, "run_times": {"this_property": ["Our DFT code, r²SCAN single point with band energies, 3 runs (5 atoms, 512 k-points): from 11 s (bands at 89 k-points) to 15 s (bands at 320 k-points) on 4 vCPUs (AMD EPYC), summing to 40 s.", "BoltzTraP2, band interpolation and Boltzmann transport, 2 runs (5 atoms, 3 bands): 9 s (89 irreducible k-points) and 10 s (210 irreducible k-points) on 4 vCPUs (AMD EPYC).", "Together these used 3.9 vCPU-minutes."]}}